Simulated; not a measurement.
{"formula": "Zr2FeCoIr2Al2", "space_group": "P-4m2", "property": "Bader charges", "method": {"name": "r²SCAN, with Bader's analysis of the density", "program": "our DFT code", "known_error": "In our tests on over 100 crystals, our DFT code's and VASP's mean charges of an element differed by 0.01 e in the median, and by about 0.3 e at most, in perchlorates, where our DFT code's match a calculation with all the electrons."}, "notes": ["A Bader charge is not an oxidation state: in a salt it's usually smaller, and in an alloy it also counts how the atoms share the space.", "Our own script averages the atoms' charges, and gives any maximum of the density on a bond between two like atoms of a non-metal or metalloid to those atoms.", "Electrons between the atoms, as in an electride, count as an atom's unless the density has a maximum there.", "The values leave out spin–orbit coupling.", "The remaining notes are on the crystal's structure and ground state.", "r²SCAN puts the magnetic metals Cr, Fe and Co too low in energy beside many of their compounds, so one that has been made can seem unstable, most of all where that element is among its competing phases.", "r²SCAN can give a metal moments that are too large, or that the real one lacks, and can choose the wrong order."], "structure": {"cell": {"a": 4.387, "c": 6.213}, "sites": [["Zr", "2g", 0, 0.5, 0.2497], ["Fe", "1a", 0, 0, 0], ["Co", "1c", 0.5, 0.5, 0.5], ["Ir", "1b", 0.5, 0.5, 0], ["Ir", "1d", 0, 0, 0.5], ["Al", "2g", 0, 0.5, 0.7501]], "relaxed_in": "r²SCAN", "starting_structure": "a calculated one from the Open Quantum Materials Database"}, "values": {"mean_charges_e": {"Zr": 1.65, "Fe": -0.59, "Co": -0.6, "Ir": -2.79, "Al": 1.74}, "mean_basin_volumes_Å3": {"Zr": 11.9, "Fe": 14.9, "Co": 14.8, "Ir": 26.2, "Al": 6.8}}, "ground_state": {"method": "r²SCAN", "program": "our DFT code", "energy_above_hull_meV_per_atom": 93, "magnetic_order": "antiferromagnetic"}, "run_times": {"this_property": ["Our DFT code, r²SCAN single point with Bader charges (16 atoms, 360 k-points, spin-polarised): 33 s on 16 vCPUs (AMD EPYC)."]}}